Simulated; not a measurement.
{"formula": "AgBi2Se3F", "space_group": "P2_1/m", "property": "band gap", "method": {"name": "HSE06, without phonons or spin–orbit coupling, but for the values that name the coupling", "program": "dft", "known_error": "In our tests on 56 compounds of Tl, Pb or Bi, HSE06 without spin–orbit coupling missed the measured gap by 0.5 eV on average, and was usually too wide."}, "notes": ["HSE06's band edges were sought on its k-mesh, at points where the ground state's bands lie at or near their edges, and where its own levels pointed to a narrower gap. So a place that symmetry doesn't fix is usually taken from those bands, and is only rough.", "The change that spin–orbit coupling makes to the gap is from HSE06 made self-consistent with it.", "The gap with the coupling is the one to compare with measurement.", "In our tests on 16 gaps under 4 eV, HSE06 with the coupling was 0.2 eV narrower than measured on average, and it can be 1 eV narrower in an ionic crystal.", "Coordinates of k are in the reciprocal axes of the conventional cell.", "The remaining notes are on the crystal's structure and ground state.", "The ground state's two gaps alone don't show whether spin–orbit coupling has inverted the bands."], "caution": "The crystal's structure or ground state is in some doubt; see the notes after the results.", "values": {"band_gap_eV": 1.19, "gap_type": "indirect", "valence_top_at": "near k = (0.5, 0.21, 0)", "conduction_bottom_at": "near k = (0.25, 0, 0.3)", "least_direct_gap_eV": 1.46, "least_direct_gap_at": "near k = (0.22, 0, 0.35)", "band_gap_with_spin_orbit_eV": 0.61, "least_direct_gap_with_spin_orbit_eV": 0.84}, "structure": {"cell": {"a": 6.891, "b": 4.184, "c": 12.413, "beta": 104.92}, "sites": [["Ag", "2e", -0.0389, 0.25, 0.3668], ["Bi", "2e", 0.2254, 0.25, 0.9384], ["Bi", "2e", 0.4481, 0.25, 0.3461], ["Se", "2e", 0.0752, 0.25, 0.1481], ["Se", "2e", 0.3115, 0.25, 0.7233], ["Se", "2e", 0.7596, 0.25, 0.5522], ["F", "2e", 0.609, 0.25, 1.0165]], "relaxed_in": "r²SCAN", "starting_structure": "a calculated one from the Open Quantum Materials Database"}, "ground_state": {"method": "r²SCAN", "program": "dft", "energy_above_hull_meV_per_atom": 56, "band_gap_eV": 0.94, "band_gap_with_spin_orbit_eV": 0.42, "magnetic_order": "none"}, "notes_on_the_results": {"notes": ["The remaining notes are on the crystal's structure and ground state.", "The crystal's relaxation moved far from the starting structure."]}, "run_times": {"this_property": ["HSE06 single point with band energies, 3 runs (14 atoms): from 29 s (12 k-points, bands at 11 k-points) to 55 s (50 k-points, bands at 12 k-points) on 16 vCPUs (AMD EPYC), summing to 2.0 min.", "HSE06 single point, 3 runs (14 atoms): from 15 s (12 k-points) to 40 s (50 k-points) on 16 vCPUs (AMD EPYC), summing to 83 s.", "HSE06+SOC single point with band energies (14 atoms, 30 k-points, bands at 4 k-points): 2.9 min on 32 vCPUs (AMD EPYC).", "Together these used 2.5 vCPU-hours."]}}